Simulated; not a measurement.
{"formula": "NiMn2I6", "space_group": "C2/m", "property": "orbital make-up of the electronic states", "method": {"name": "r²SCAN+U+rVV10 (U = 2.4 eV on Ni and 1.7 eV on Mn), with Löwdin's projections of the states", "program": "our DFT code", "known_error": "In our tests on eleven compounds of Cr to Ni, VASP's U, which acts on other orbitals than our DFT code's, gave the d states 1 to 9 points more of the valence edge, in one made the lowest empty state another band's, and moved the d states' centre up by up to 0.4 eV and the anion's p down by up to 0.6 in the five where those were compared, while another choice of orbitals often changes a share by 10 to 60% of itself."}, "notes": ["Our DFT code projects the states on free atoms' orbitals, made orthogonal by Löwdin's method, and our own script averages over energy, so counts and shares are approximate.", "A shell's centre is the mean energy of the middle 80% of its filled states, over all its element's atoms, and its marks are the means around their 10% and 90% points. Its count includes its share of the bonds, so a formally empty shell has one too.", "Energies are from the valence-band top, and states are counted down to −12 eV, or −17 for I 5p. A shell may have gaps between its marks, so its centre is a mean and needn't be a level. Weight in a distant band can pull a mark far out, and the centre too.", "The U lowers the filled states of the shell that it acts on and raises the empty ones, so these figures depend on its size.", "The shares of the highest filled and the lowest empty state are means over any states that are degenerate with them. Those within 0.3 eV can differ, since a flatter band nearby can outweigh that state.", "The rest of the states lies in shells that aren't named, such as most elements' outer s, or in no orbital, as between the atoms. Most metals' empty p shells aren't projected on, so their neighbours' counts and shares take in part of that weight.", "These states are calculated without spin–orbit coupling, which would split I 5p.", "The remaining notes are on the crystal's structure and ground state.", "In our tests on five chlorides and bromides, the gap in r²SCAN with a U was up to 1.5 eV too narrow.", "r²SCAN+U+rVV10 can choose the wrong magnetic order, or give one to a crystal that really has none."], "caution": "The crystal's structure or ground state is in some doubt; see the notes after the results.", "values": {"filled_shells": {"Ni 3d": {"electrons_per_atom": 8.4, "centre_eV": -4.03, "lower_mark_eV": -5.5, "upper_mark_eV": -2.3}, "Mn 3d": {"electrons_per_atom": 5.2, "centre_eV": -4.0, "lower_mark_eV": -4.6, "upper_mark_eV": -2.0}, "I 5p": {"electrons_per_atom": 5.5, "centre_eV": -2.19, "lower_mark_eV": -4.2, "upper_mark_eV": -0.6}}, "shares_within_0.3_eV_of_the_valence_band_top_percent": {"I 5p": 87, "Mn 3d": 12, "Ni 3d": 1, "the rest": 1}, "shares_within_0.3_eV_of_the_conduction_band_bottom_percent": {"Ni 3d": 74, "I 5p": 23, "the rest": 3}, "shares_of_the_highest_filled_state_percent": {"I 5p": 90, "Mn 3d": 10}, "shares_of_the_lowest_empty_state_percent": {"Ni 3d": 77, "I 5p": 19, "the rest": 4}, "other_spins_edge_below_the_valence_band_top_eV": 0.37, "other_spins_edge_above_the_conduction_band_bottom_eV": 1.21, "top_and_bottom_have_opposite_spins": false}, "structure": {"cell": {"a": 17.928, "b": 4.071, "c": 8.326, "beta": 104.32}, "sites": [["Ni", "2a", 0, 0, 0], ["Mn", "4i", 0.3338, 0, 0.6685], ["I", "4i", 0.1609, 0, 0.0821], ["I", "4i", 0.1663, 0, 0.5804], ["I", "4i", 0.5001, 0, 0.77]], "relaxed_in": "r²SCAN+U+rVV10 (U = 2.4 eV on Ni and 1.7 eV on Mn)", "starting_structure": "a calculated one from the Alexandria database"}, "ground_state": {"method": "r²SCAN+U+rVV10", "program": "our DFT code", "energy_above_hull_meV_per_atom": 10, "magnetic_order": "ferrimagnetic", "kind_of_order_is_decided_in_this_method": false}, "notes_on_the_results": {"notes": ["The remaining notes are on the crystal's structure and ground state.", "The magnetic order is undecided, since the lowest states are too close to rank with confidence.", "The gap depends on the order: in r²SCAN+U+rVV10 and on the same k-points, another state, with opposed spins and no net moment, has a gap that is 0.10 eV wider."]}, "run_times": {"this_property": ["Our DFT code, r²SCAN+U+rVV10 single point with density of states (9 atoms, 147 k-points, 1,372-point k-mesh for the density of states, spin-polarised): 4.3 min on 16 vCPUs (Intel Xeon)."]}}